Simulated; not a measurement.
{"formula": "TeSe5", "space_group": "C2", "property": "surface energy and band edges", "of": {"face": "(2 0 -1)", "terminations": ["half a plane of Se, with Se at 0.33 Å and Se at 1.39 Å beneath it as cut", "half a plane of Se, with Se at 0.34 Å and Se at 1.39 Å beneath it as cut"]}, "method": {"name": "r²SCAN+rVV10 on a slab, with HSE06 for the band edges that are marked so", "program": "dft", "known_error": "In our tests on ten faces, ionisation energies were on average 0.4 eV off in HSE06 and 0.8 in r²SCAN, and up to 1.1 and 1.7 too low (MgO), and seven faces' affinities 0.3 and 0.4 eV off on average, and up to 0.9 and 1.2; the surface energy is untested."}, "notes": ["Layers, chains or molecules can stay where the learned potential left them, with forces under the limit, so the outer atoms' moves are unsure.", "The cut leaves half of one plane on each side, and a face that ends in a whole plane can have very different values.", "The cut breaks 2.1 Se–Se (2.38 Å) bonds per nm², for the two new faces together.", "The slab's two sides differ, so its energy and stress are their means, and any pair of numbers is in the order of the terminations.", "The slab is bare and stoichiometric. A learned potential (PET-OMat) chose its cut and starting positions, from which r²SCAN+rVV10 relaxed it, with its middle held. A reconstruction may have been missed.", "The values leave out spin–orbit coupling.", "The remaining notes are on the crystal's structure and ground state.", "Without spin–orbit coupling, a narrow gap in r²SCAN+rVV10 of a compound of Sb, Te, Hg or Tl can be too wide as well as too narrow."], "caution": "Some of these results are doubtful; see the notes after them.", "values": {"mean_surface_energy_J_per_m2": 0.24, "ionisation_energy_eV": [5.18, 5.18], "electron_affinity_eV": [4.27, 4.26], "ionisation_energy_hse06_eV": [5.4, 5.4], "electron_affinity_hse06_eV": [4.02, 4.02], "mean_tensile_surface_stress_averaged_over_directions_N_per_m": 0.3, "outer_atoms_move_out_from_slab_middle_A": [{"Se": -0.08}, {"Se": -0.07}]}, "structure": {"cell": {"a": 7.542, "b": 4.278, "c": 10.382, "beta": 90.66}, "sites": [["Te", "2a", 0, 0, 0], ["Se", "2b", 0, 0.9516, 0.5], ["Se", "4c", 0.1146, 0.6126, 0.3391], ["Se", "4c", 0.1149, 0.6164, 0.824]], "relaxed_in": "r²SCAN+rVV10", "starting_structure": "a calculated one, made by putting other elements into a structure from the Materials Project or the Crystallography Open Database and relaxing it with the learned potential PET-OMat", "slab": {"atoms": 72, "thickness_A": 21.3, "surface_cell": {"a": 8.56, "b": 11.21, "gamma": 79.0}}}, "ground_state": {"method": "r²SCAN+rVV10", "program": "dft", "energy_above_hull_meV_per_atom": 1, "magnetic_order": "none"}, "notes_on_the_results": {"notes": ["Relaxing forms new Se–Se bonds of 2.32 Å in place of severed ones.", "It moves Se atoms by up to 1.1 Å, so the values are of a face that has rearranged, and may no longer end as it was cut.", "Another cut of this face gives 0.25 J/m², as the mean of its two sides.", "The remaining notes are on the crystal's structure and ground state.", "The crystal's relaxation began in space group P1 with 6 atoms in the primitive cell, and ended within 0.03 Å of the higher symmetry of space group C2."]}, "run_times": {"this_property": ["The learned potential PET-OMat, first guess at the structure, which DFT may not use (6 atoms): 11 s on 4 vCPUs (AMD EPYC).", "The learned potential PET-OMat, screening and relaxations of candidate slabs, 4 runs (at most 128 atoms): from 57 s (1 face) to 2.9 min (13 faces) on 16 vCPUs, summing to 6.5 min.", "r²SCAN+rVV10 single point, 27 runs: from 14 s (24 atoms, 10 k-points, cell with vacuum) to 6.8 min (84 atoms, 35 k-points, cell with vacuum) on 16 vCPUs (AMD EPYC), summing to 43 min.", "r²SCAN+rVV10 single point, 5 runs: from 11 s (6 atoms, 70 k-points) to 36 s (24 atoms, 6 k-points, cell with vacuum) on 4 vCPUs (AMD EPYC), summing to 97 s.", "r²SCAN+rVV10 relaxation in a fixed cell, 10 runs (cell with vacuum): from 23 s (24 atoms, 8 k-points, 4 steps) to 5.0 min (84 atoms, 6 k-points, 7 steps) on 16 vCPUs (AMD EPYC), summing to 19 min.", "r²SCAN+rVV10 single point with band energies, 5 runs (cell with vacuum): from 65 s (36 atoms, 10 k-points, bands at 26 k-points) to 5.9 min (84 atoms, 12 k-points, bands at 17 k-points) on 16 vCPUs (AMD EPYC), summing to 19 min.", "r²SCAN+rVV10 single point with band energies, 2 runs (6 atoms, bands at 1 k-point): 11 s (96 k-points) and 13 s (50 k-points) on 4 vCPUs (AMD EPYC).", "HSE06 single point with band energies (6 atoms, 96 k-points, bands at 6 k-points): 34 s on 16 vCPUs (AMD EPYC).", "HSE06 single point (24 atoms, 6 k-points, cell with vacuum): 11 min on 16 vCPUs (AMD EPYC).", "HSE06 single point, 4 runs (4 k-points, cell with vacuum): from 46 min (48 atoms) to 2.0 h (60 atoms) on 32 vCPUs (AMD EPYC), summing to 5.4 h.", "Together these used 201 vCPU-hours.", "These runs were for 6 cuts of its faces together."]}}